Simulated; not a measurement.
{"formula": "BaNb2O6", "space_group": "Pbam", "property": "point defect", "of": {"defect": "Co on Nb's site"}, "method": {"name": "r²SCAN supercell at one k-point, searched from several starting structures in PBEsol, relaxed in VASP, given its energies by single points in our DFT code, corrected for its size, and set against HSE06's band edges", "program": "VASP 6.6.1 for the supercells' structures, with our DFT code for their energies, our DFT code for the band edges and the permittivity, and pydefect 0.10.1 for the correction", "known_error": "Twenty-nine levels of Ti to Cu, nearly all in tetrahedral semiconductors, were 0.2 eV from measured ones on average, but both in gaps of over 3.5 eV were 0.8 too high; formation energies were 0.5 eV off for Schottky and Frenkel pairs, nearly all in halides, and a like calculation of neutral oxygen vacancies was 0.8 eV off. All those tests but the oxygen vacancies' had VASP's energies for the supercells, and not our DFT code's. The cells weren't relaxed again in our DFT code, which would usually change the energies only slightly. A capture's relaxation and emission peak are more sensitive to that."}, "notes": ["Charges from +2 to −4 were calculated, in a supercell of 72 atoms whose images lie 9.9 Å apart. There, at one mean-value k-point, away from Γ, VASP relaxed 33 defect structures with PBEsol, and then, with r²SCAN, the best at each charge that the defect held. A relaxation stops, often at its first step in the second functional, once it is predicted to gain under 4 meV more in the first or 8 meV in the second, and that gain is counted. One that runs out of steps may have up to 50 meV left. The size correction (after Kumagai and Oba) uses a static permittivity of 17 to over 200 by axis.", "Where Co has a partly filled d or f shell, its levels are less sure, since r²SCAN misplaces such a shell.", "The remaining notes are on the crystal's structure and ground state.", "A measured crystal that otherwise matches it is reported with a distortion to a lower symmetry, which the calculated one lacks.", "In a wide-gap oxide of Ti, V, Nb, Ta, Mo or W, the gap in r²SCAN is typically 0 to 15% below the measured edge of absorption, by our tests."], "caution": "Some of these results are doubtful; see the notes after them.", "structure": {"cell": {"a": 6.13, "b": 10.47, "c": 3.897}, "sites": [["Ba", "2a", 0, 0, 0], ["Nb", "4h", 0.0447, 0.3483, 0.5], ["O", "4g", 0.0925, 0.3483, 0], ["O", "4h", 0.1136, 0.8048, 0.5], ["O", "4h", 0.1955, 0.5397, 0.5]], "relaxed_in": "r²SCAN", "starting_structure": "a measured one from the Crystallography Open Database"}, "values": {"host_band_gap_eV": 4.08, "stable_charges": [2, 1, 0, -1, -2, -3], "transition_levels": [{"charges": "+2/+1", "above_valence_band_eV": 0.61, "below_conduction_band_eV": 3.47}, {"charges": "+1/0", "above_valence_band_eV": 1.16, "below_conduction_band_eV": 2.92}, {"charges": "0/-1", "above_valence_band_eV": 1.38, "below_conduction_band_eV": 2.7}, {"charges": "-1/-2", "above_valence_band_eV": 1.72, "below_conduction_band_eV": 2.35}, {"charges": "-2/-3", "above_valence_band_eV": 2.64, "below_conduction_band_eV": 1.44}], "formation_energy_with_fermi_level_at_valence_band_top_eV": {"+2": 1.18, "+1": 1.78, "0": 2.94, "-1": 4.31, "-2": 6.04, "-3": 8.67}, "formation_energy_with_fermi_level_in_mid_gap_eV": 1.96, "growth_for_these_energies": {"favours_the_defect": "most", "chemical_potentials_from_elements_at_0_K_eV": {"Co": -1.72, "Nb": -7.82}, "in_equilibrium_with": ["O₂ gas at 1000 K and 1 bar", "solid Co₃O₄ from the Materials Project", "solid Ba₅Nb₄O₁₅ from the Materials Project"]}, "unpaired_electrons": {"+2": 4, "+1": 3, "0": 2, "-1": 1, "-2": 0, "-3": 3}, "capture_of_a_carrier": {"charge_before": -1, "captures": "electron", "zero_phonon_line_eV": 2.35, "relaxation_energy_eV": 0.72, "mean_phonon_energy_meV": 80, "huang_rhys_factor": 9.0, "classical_barrier_to_nonradiative_capture_eV": 0.92, "emission_peak_if_radiative_eV": 1.63, "emission_width_at_300_K_eV": 0.59}}, "ground_state": {"method": "r²SCAN", "program": "our DFT code", "energy_above_hull_meV_per_atom": 0, "magnetic_order": "none"}, "notes_on_the_results": {"notes": ["Aligned by the mean electrostatic potential, HSE06's valence-band top lies 0.71 eV below r²SCAN's, and its conduction-band bottom 0.34 eV above r²SCAN's, whose gap is 3.04 eV with the supercell's settings. Unless it is said below, a deep level stays put while those edges move, so its depth changes by that edge's shift.", "The formation energies and levels are from single points in our DFT code with r²SCAN, at the same k-point, on the structures that VASP relaxed: the perfect cell's and the defect's at charges of +2, +1, 0, −1, −2, −3 and −4. The elements' energies are our DFT code's too, as the chemical potentials are. The structures, the spins, the orbitals that decide which states count and the relaxation that follows a capture are VASP's. So are r²SCAN's own gap and band edges above, and the energy by which the perfect crystal traps a carrier, which therefore compares only roughly with the energies here.", "At a charge of −2, it has 6 O at 1.88 to 1.98 Å, where Nb had 6 O at 1.87 to 2.21 Å. At a charge of −3, with three unpaired electrons and 87% of the atoms' spin on one Co, it has 6 O at 1.97 to 2.22 Å, where Nb had 6 O at 1.87 to 2.21 Å. At a charge of −1, with one unpaired electron and 75% of the atoms' spin on one Co, it has 6 O at 1.79 to 2.00 Å, where Nb had 6 O at 1.87 to 2.21 Å. At a charge of 0, with two unpaired electrons and 64% of the atoms' spin on one Co, it has 6 O at 1.70 to 2.06 Å, where Nb had 6 O at 1.87 to 2.21 Å. At a charge of +1, with three unpaired electrons and 82% of the atoms' spin on one Co and two O, it has 6 O at 1.70 to 2.04 Å, where Nb had 6 O at 1.87 to 2.21 Å.", "At a charge of −1 the defect can capture an electron from the conduction-band bottom, which frees 2.35 eV. The atoms then move, by 1.5 amu^½ Å in mass-weighted distance, and give 0.72 eV to phonons, so the emission peaks at 1.63 eV. Of that relaxation, 0.36 eV is the correction for the cell's size, mostly for the ions' polarisation beyond it. The motion and its forces are only those within the cell. By the forces that set off that motion, the phonons' mean energy is 80 meV, and so the Huang–Rhys factor is 9.0. That makes the band 0.57 eV wide at half its height in the cold, and 0.59 eV at 300 K. The two states' parabolas cross 0.92 eV up, which is the classical barrier to capture without light. Any error in HSE06's gap passes into these energies. Stiff modes rule the phonons' mean energy, so the Huang–Rhys factor is a lower bound. This isn't the light of a transition within Co's own d or f shells, which wasn't calculated. The electron is taken from its band's edge, though by this method it first traps itself in this crystal, by perhaps 0.20 eV, which would lower the zero-phonon line by as much. In our tests in GaN, this method's emission peaks were 0.15 to 0.9 eV too low.", "With the Fermi level at the valence-band top, the formation energy is 14.25 eV at a charge of −4. By these runs that charge is never stable, and in a larger cell the defect may not keep it.", "O₂ is taken as no richer than at 1000 K and 1 bar, and all else is at 0 K. With the Fermi level less than 1.19 eV below the conduction-band bottom its energy is below zero, so it would form until it had pushed the Fermi level back.", "The level (+2/+1) lies inside r²SCAN's own valence band, and would leave the gap if it moved with that edge to HSE06's. By this method, the last hole at a charge of +2 is bound hardly more deeply, if at all, than one that traps itself in the perfect crystal, which gains 0.45 eV with its self-interaction avoided. So it may belong or pass to the host, and that charge may not be stable. The charge 0 is stable by only 0.11 eV, which is within this method's error, so it may not be stable at all. Its structure at a charge of +2 isn't described here, and may differ by bonds that are broken or made. Only the nearest neighbours are listed, so longer bonds may be left out. In such a compound of Nb, HSE06's gap may be too wide as well as too narrow, and the levels' depths err with it. The edges' error also passes into the formation energies of charged states, and of those with a shallow or localised carrier.", "The remaining notes are on the crystal's structure and ground state.", "The crystal's relaxation began in space group P2_1/c with 18 atoms in the primitive cell, and ended within 0.03 Å of the higher symmetry of space group Pbam."]}, "run_times": {"this_property": ["Our DFT code, r²SCAN single point, 9 runs: from 12 s (18 atoms, 36 k-points) to 2.5 min (72 atoms, 1 k-point, spin-polarised, charged cell) on 4 vCPUs, summing to 8.3 min.", "Our DFT code, r²SCAN single point (18 atoms, 150 k-points): 9 s on 16 vCPUs (AMD EPYC).", "Our DFT code, HSE06 single point with band energies (18 atoms, 30 k-points, bands at 3 k-points): 81 s on 16 vCPUs (Intel Xeon).", "Our DFT code, r²SCAN single point with band energies (18 atoms, 84 k-points, bands at 4 k-points): 15 s on 4 vCPUs (AMD EPYC).", "Our DFT code, r²SCAN DFPT Γ-point phonons, permittivity and Born charges with their ground state (18 atoms, 36 k-points, 36-point k-mesh for the density and further k-points of its own for the field's response): 37 s on 16 vCPUs (AMD EPYC).", "Our DFT code, r²SCAN DFPT Γ-point phonons with their ground state (18 atoms, 150 k-points): 2.1 min on 16 vCPUs (Intel Xeon).", "pydefect, finite-size charge corrections, 40 runs: 2 to 4 s each on 4 vCPUs, summing to 1.8 min.", "Its runs, timed or not, include those on the perfect crystal, and any on an element, but not those behind its hull of competing phases."]}}